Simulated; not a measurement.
{"formula": "La5Ni2Si", "space_group": "I4/mcm", "property": "plasma frequency and Fermi velocity", "method": {"name": "r²SCAN", "program": "The DFT code and BoltzTraP2 26.3.1", "known_error": "In our tests on 28 metals, its plasma frequencies missed the measured ones by 13% in the median and were mostly too high, most of all in the magnets Fe and FeSn, at 1.7 and 2.6 times the measured."}, "notes": ["BoltzTraP2 interpolated the bands from 330 irreducible k-points. The sums over the Fermi surface are at 300 K, without spin–orbit coupling. The plasma frequency is Drude's, unscreened. All electrons are taken to have one mean free path λ, which isn't calculated. Correlations that make electrons heavier are left out."], "values": {"plasma_frequency_eV": 2.39, "rms_fermi_velocity_1e5_m_per_s": 2.95, "resistivity_times_mean_free_path_1e-16_ohm_m2": 27.2, "lowest_plasma_frequency_eV": 1.63, "highest_plasma_frequency_eV": 2.69, "resistivity_times_mean_free_path_along_best_axis_1e-16_ohm_m2": 22.4, "resistivity_times_mean_free_path_along_worst_axis_1e-16_ohm_m2": 47.5}, "structure": {"cell": {"a": 7.995, "c": 13.223}, "sites": [["La", "4c", 0, 0, 0], ["La", "16l", 0.1625, 0.6625, 0.1415], ["Ni", "8h", 0.3788, 0.8788, 0], ["Si", "4a", 0, 0, 0.25]], "relaxed_in": "r²SCAN", "starting_structure": "a calculated one from the Alexandria database"}, "ground_state": {"method": "r²SCAN", "program": "dft", "energy_above_hull_meV_per_atom": 38, "magnetic_order": "none"}, "notes_on_the_results": {"notes": ["The plasma frequency is 2.69 eV in the ab plane and 1.63 along c, with a root mean square of 2.39. On their own k-mesh, these sums have 0.66 states per eV and atom at the Fermi level.", "The resistivity times λ is 22.4 × 10⁻¹⁶ Ω m² in the ab plane and 47.5 along c, with a harmonic mean of 27.2."]}, "run_times": {"this_property": ["r²SCAN single point with band energies, 7 runs (16 atoms, 5×5×5 k-mesh): from 11 s (bands at 27 k-points) to 53 s (bands at 330 k-points) on 16 vCPUs, summing to 3.7 min.", "BoltzTraP2, band interpolation and Boltzmann transport, 4 runs (16 atoms, 12 bands): from 2 s (27 irreducible k-points) to 4 s (330 irreducible k-points) on 4 vCPUs (AMD EPYC), summing to 11 s.", "Together these used 60 vCPU-minutes."]}}